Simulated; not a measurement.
{"formula": "ScSI", "space_group": "Pmmn", "property": "an insulator's gap by GW with its levels iterated, and r²SCAN's screening held", "method": {"name": "evGW₀, starting from the crystal as relaxed in r²SCAN+rVV10", "program": "VASP 6.6.1; our DFT code", "as_run": ["evGW₀, by VASP on top of our DFT code's G₀W₀, on the structure that r²SCAN+rVV10 relaxed in our DFT code, without spin–orbit coupling or phonons. The levels in G are iterated, while the orbitals and the screening stay r²SCAN's."], "by_quantity": ["band gap, least direct gap: evGW₀"], "in_general": "The quasiparticle levels are put back into the Green's function until they reproduce themselves, while the orbitals and the screening stay r²SCAN's. That suits s and p semiconductors, and fails where r²SCAN's bands are poor. Spin–orbit coupling and phonons are left out. On nine simple solids it missed measured gaps, with phonons' effect removed, by 0.1 eV on average and 0.4 at worst. Our DFT code calculates the first step and VASP the further cycles. Our own scripts extrapolate the first step in plane waves and k-points, add the cycles' change, and interpolate onto denser bands."}, "notes": ["evGW₀, by VASP on top of our DFT code's G₀W₀, on the structure that r²SCAN+rVV10 relaxed in our DFT code, without spin–orbit coupling or phonons. The levels in G are iterated, while the orbitals and the screening stay r²SCAN's."], "structure": {"origin_choice": 2, "cell": {"a": 3.901, "b": 5.07, "c": 8.939}, "sites": [["Sc", "2a", 0.25, 0.25, 0.1122], ["S", "2b", 0.25, 0.75, 0.0767], ["I", "2b", 0.25, 0.75, 0.6512]], "relaxed_in": "r²SCAN+rVV10", "starting_structure": "a calculated one, made by putting other elements into a structure from the Materials Project or the Crystallography Open Database and relaxing it with the learned potential PET-OMat"}, "values": {"band_gap_by_evGW₀_in_eV": 3.74, "least_direct_gap_by_evGW₀_in_eV": 3.83}, "notes_on_the_results": {"notes": ["Band gap by evGW₀: 3.74 eV, indirect, from Γ to a point near k = (0.25, 0.03, 0.49). The least direct gap is 3.83 eV, at Γ. Here k is in the reciprocal axes of the conventional cell.", "Between the two edge states r²SCAN gives a gap of 1.99 eV, one step of GW from it gives 3.37 and evGW₀ gives 3.74.", "One step keeps only the share Z of the correction, 0.77 at the top and 0.74 at the bottom, and iterating the levels restores part of the rest.", "Convergence: the first step is our DFT code's, extrapolated in its k-mesh and basis, with a remainder that is fitted to higher cutoffs in small cells. What the cycles add to it is VASP's, on 24 k-points with the screening cut off at 100 eV. The numerical error is about ±0.09 eV, its largest part from the first step's extrapolations.", "Spin–orbit coupling narrows r²SCAN's gap by 0.15 eV, which isn't included."], "on_the_method": {"caveats": ["The numerical error is about ±0.09 eV, its largest part from the first step's extrapolations."], "uncertainty_of_the_calculation": {"band gap": "0.09 eV"}}}, "run_times": {"this_calculation": ["Our DFT code, G₀W₀@r²SCAN quasiparticle energies with their ground state, 6 runs (6 atoms): from 13 s (4 k-points, 435 bands, 100 eV screening cutoff) to 72 s (48 k-points, 435 bands, 100 eV screening cutoff) on 4 vCPUs (AMD EPYC), summing to 3.9 min.", "Our DFT code, r²SCAN+rVV10 single point with band energies (6 atoms, 60 k-points, bands at 18 k-points): 4 s on 4 vCPUs (Intel Xeon 6975P-C).", "Our DFT code, r²SCAN single point, 2 runs (6 atoms): 3 s (60 k-points) and 10 s (210 k-points) on 4 vCPUs.", "Our DFT code, r²SCAN single point with band energies (6 atoms, 60 k-points, bands at 85 k-points): 4 s on 16 vCPUs (AMD EPYC).", "Our DFT code, r²SCAN single point with band energies, 3 runs (6 atoms, 60 k-points): from 5 s (bands at 27 k-points) to 7 s (bands at 55 k-points) on 4 vCPUs (Intel Xeon 6975P-C), summing to 17 s.", "Our DFT code, r²SCAN+SOC single point with band energies (6 atoms, 60 k-points, with a search for the band edges over many further k-points): 8 s on 4 vCPUs (AMD EPYC 9R45)."]}}